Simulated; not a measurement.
{"material": "amorphous Hf₀.₈P₀.₂O₂.₁ on Ge", "family": "amorphous insulators on silicon, germanium and other cubic channels", "design": {"channel": "Ge", "host": "Hf", "guest": "P", "share": 0.2, "nitrogen": 0}, "what": "one periodic stack of amorphous Hf₀.₈P₀.₂O₂.₁ and Ge(001), with two interfaces", "formula": "Hf32Ge88O100P8", "method": "A stack is periodic, with two abrupt interfaces on Ge(001), and has no native oxide, interlayer, hydrogen or fixed charge. The insulator has just enough extra anions to take the electrons of the faces' cut bonds. The insulator was melted and quenched between the faces by the learned potential PET-MAD, with every mass set to 25 u, under restraints that keep the channel whole, its back bonds free of anions, the anions apart and the film unpolarised. Then r²SCAN relaxed it for up to about eight steps at one k-point, with the channel's inner planes held, and lined up the two sides by the potentials at their atoms. The insulator's edges are medians over 6 cells of the glass alone, which PET-MAD quenched and r²SCAN relaxed. They are from PBE0 with 1/ε∞ of exact exchange, in one snapshot of PET-MAD's zero-point and 300 K vibrations. The channel's edges are HSE06's at r²SCAN's lattice, with the valence edge raised as spin–orbit coupling raises r²SCAN's. The code is our DFT code, but for the channel's lattice and spin–orbit shift and the glass's ε∞, which are VASP's.", "check_against_measurements": {"summary": "This method failed its check, against internal photoemission from one group on 12 channels and photoemission from seven groups on silicon. Between channels, a change in the insulator's conduction edge over the channel's valence edge was 0.68 eV off (root mean square), where 0.5 was allowed and predicting no change gives 0.70. A change of insulator was 0.69 eV off for electrons, against 0.64, and 0.87 for holes, against 0.92. Without silica, both were about twice as far off as predicting no change. Against internal photoemission, the conduction edges of insulators other than silica lay 0.5 eV too low on silicon, on average, and 0.5 eV too high on germanium. Barriers for holes were 0.7 eV too high on average, and Al₂O₃'s and HfO₂'s on silicon 0.9 to 2.3 eV too high. Nine of the alloy channels weren't compared, SiGe among them. The channel's gap, which the barrier for electrons subtracts, is unchecked, as are the density, the permittivity and the bonds.", "properties": {}}, "caveats": ["The potential feels no long-range field, and it sets where the ions near the interface end up, and so the interface's dipole. Melting eight pairs again in r²SCAN moved their mean barriers by up to 0.7 eV, and the standard errors leave that out.", "A stack has a gap if r²SCAN gives it over 0.3 eV at its one k-point. The others are averaged in, and the mean is unsound if they are the majority.", "By our own rule, a cell is partly crystallised if its cations' strongest Bragg peak is over half a perfect crystal's. Glassy ones have 0.15 to 0.4 of it, and some lie between.", "The hybrid's gaps of these glasses can miss those of real films by about 2 eV either way. Silica's is 9.9 eV against a measured 8.9 (Afanas'ev and Stesmans, 2000)."], "against_photoemission": "This very pair wasn't compared. In the check's HfO₂ on Ge, the insulator's conduction edge over the channel's valence edge is 0.52 eV above one group's measured value, and the barrier for holes is within 0.1 eV of what follows from that group's gap of the insulator. This design may miss by another amount.", "this_stack": {"electron_barrier_ev": 2.548, "hole_barrier_ev": 3.791, "r2scan_gap_at_one_k_point_ev": 0.701}, "mean_of_all_stacks": {"electron_barrier_ev": 3.07, "hole_barrier_ev": 3.269, "percent_with_a_gap": 90.0}, "partly_crystallised": false, "strongest_bragg_peak_of_the_cations": 0.249, "mean_atom_of_the_channel_faces": {"bonds_to_insulator_anions": 2.25, "bonds_to_insulator_cations": 0.0, "bonds_along_the_face": 0.0, "share_with_under_four_bonds": 0.0}, "largest_force_left_ev_angstrom": 0.124, "quench_ps": 13.8, "structure_from_learned_potential": {"lattice_angstrom": [[11.361, 0.0, 0.0], [0.0, 11.361, 0.0], [0.0, 0.0, 32.526]], "sites_fractional": [["Ge", 0.0172, 0.0118, 0.436], ["Ge", 0.2295, 0.2001, 0.4444], ["Ge", 0.0671, 0.5284, 0.4531], ["Ge", 0.236, 0.7669, 0.4338], ["Ge", 0.5294, 0.0148, 0.4313], ["Ge", 0.7357, 0.217, 0.4427], ["Ge", 0.5121, 0.5164, 0.438], ["Ge", 0.7341, 0.7051, 0.4392], ["Ge", 0.1311, 0.3678, 0.3999], ["Ge", 0.3784, 0.1268, 0.3928], ["Ge", 0.1258, 0.8902, 0.3869], ["Ge", 0.371, 0.6289, 0.3954], ["Ge", 0.6316, 0.3715, 0.3983], ["Ge", 0.8699, 0.1176, 0.3946], ["Ge", 0.637, 0.862, 0.3948], ["Ge", 0.8886, 0.6036, 0.397], ["Ge", 0.9969, 0.252, 0.3529], ["Ge", 0.2574, 0.0069, 0.347], ["Ge", 0.9947, 0.7481, 0.3508], ["Ge", 0.2463, 0.4977, 0.352], ["Ge", 0.5031, 0.2561, 0.3512], ["Ge", 0.7498, 0.9946, 0.3498], ["Ge", 0.4992, 0.7508, 0.351], ["Ge", 0.7524, 0.4987, 0.3513], ["Ge", 0.125, 0.125, 0.3056], ["Ge", 0.375, 0.375, 0.3056], ["Ge", 0.125, 0.625, 0.3056], ["Ge", 0.375, 0.875, 0.3056], ["Ge", 0.625, 0.125, 0.3056], ["Ge", 0.875, 0.375, 0.3056], ["Ge", 0.625, 0.625, 0.3056], ["Ge", 0.875, 0.875, 0.3056], ["Ge", 0.0, 0.0, 0.262], ["Ge", 0.25, 0.25, 0.262], ["Ge", 0.0, 0.5, 0.262], ["Ge", 0.25, 0.75, 0.262], ["Ge", 0.5, 0.0, 0.262], ["Ge", 0.75, 0.25, 0.262], ["Ge", 0.5, 0.5, 0.262], ["Ge", 0.75, 0.75, 0.262], ["Ge", 0.125, 0.375, 0.2183], ["Ge", 0.375, 0.125, 0.2183], ["Ge", 0.125, 0.875, 0.2183], ["Ge", 0.375, 0.625, 0.2183], ["Ge", 0.625, 0.375, 0.2183], ["Ge", 0.875, 0.125, 0.2183], ["Ge", 0.625, 0.875, 0.2183], ["Ge", 0.875, 0.625, 0.2183], ["Ge", 0.0, 0.25, 0.1746], ["Ge", 0.25, 0.0, 0.1746], ["Ge", 0.0, 0.75, 0.1746], ["Ge", 0.25, 0.5, 0.1746], ["Ge", 0.5, 0.25, 0.1746], ["Ge", 0.75, 0.0, 0.1746], ["Ge", 0.5, 0.75, 0.1746], ["Ge", 0.75, 0.5, 0.1746], ["Ge", 0.125, 0.125, 0.131], ["Ge", 0.375, 0.375, 0.131], ["Ge", 0.125, 0.625, 0.131], ["Ge", 0.375, 0.875, 0.131], ["Ge", 0.625, 0.125, 0.131], ["Ge", 0.875, 0.375, 0.131], ["Ge", 0.625, 0.625, 0.131], ["Ge", 0.875, 0.875, 0.131], ["Ge", 0.0045, 0.9996, 0.0836], ["Ge", 0.252, 0.2486, 0.085], ["Ge", 0.0084, 0.4892, 0.0892], ["Ge", 0.2568, 0.7457, 0.0851], ["Ge", 0.4985, 0.0036, 0.0895], ["Ge", 0.756, 0.2483, 0.0852], ["Ge", 0.4979, 0.5021, 0.084], ["Ge", 0.7514, 0.7512, 0.0883], ["Ge", 0.113, 0.3604, 0.0403], ["Ge", 0.4058, 0.1463, 0.0445], ["Ge", 0.1458, 0.8826, 0.0409], ["Ge", 0.3742, 0.6201, 0.035], ["Ge", 0.6361, 0.383, 0.0428], ["Ge", 0.8798, 0.1259, 0.0371], ["Ge", 0.6253, 0.8807, 0.0481], ["Ge", 0.8943, 0.6309, 0.0517], ["Ge", 0.9754, 0.2603, 0.9826], ["Ge", 0.3031, 0.9983, 0.0037], ["Ge", 0.0395, 0.7216, 0.0066], ["Ge", 0.2215, 0.4955, 0.9939], ["Ge", 0.5578, 0.248, 0.9892], ["Ge", 0.729, 0.0108, 0.0004], ["Ge", 0.4983, 0.7778, 0.9996], ["Ge", 0.7845, 0.5097, 0.0048], ["O", 0.4004, 0.8902, 0.9798], ["O", 0.0796, 0.122, 0.7274], ["Hf", 0.31, 0.3576, 0.6015], ["Hf", 0.9898, 0.5538, 0.8269], ["O", 0.6442, 0.0196, 0.7892], ["Hf", 0.0323, 0.9102, 0.8339], ["Hf", 0.7785, 0.7413, 0.651], ["O", 0.3435, 0.3316, 0.666], ["O", 0.6797, 0.7387, 0.8816], ["O", 0.9383, 0.4462, 0.6638], ["O", 0.2735, 0.8364, 0.4839], ["Hf", 0.799, 0.7581, 0.833], ["O", 0.849, 0.9366, 0.8281], ["Hf", 0.929, 0.052, 0.6914], ["O", 0.466, 0.9383, 0.4751], ["P", 0.6297, 0.4811, 0.6575], ["Hf", 0.5126, 0.6871, 0.9001], ["P", 0.3091, 0.4218, 0.4978], ["O", 0.8788, 0.2442, 0.9313], ["O", 0.0856, 0.2205, 0.9444], ["O", 0.6648, 0.4016, 0.8766], ["O", 0.9964, 0.9137, 0.4772], ["O", 0.5253, 0.146, 0.7411], ["O", 0.1184, 0.3782, 0.7098], ["O", 0.0527, 0.9317, 0.6803], ["O", 0.7766, 0.0555, 0.5677], ["O", 0.4025, 0.8151, 0.8933], ["O", 0.8039, 0.7544, 0.4845], ["P", 0.0438, 0.7095, 0.5988], ["O", 0.4056, 0.6815, 0.6836], ["Hf", 0.1973, 0.8993, 0.6532], ["Hf", 0.4678, 0.502, 0.8008], ["Hf", 0.392, 0.5089, 0.6785], ["O", 0.1031, 0.5347, 0.7749], ["O", 0.6199, 0.1181, 0.4573], ["O", 0.5017, 0.6499, 0.7676], ["O", 0.829, 0.027, 0.743], ["O", 0.4347, 0.2479, 0.5861], ["Hf", 0.997, 0.2067, 0.8832], ["Hf", 0.5081, 0.4008, 0.9115], ["O", 0.5828, 0.5104, 0.7018], ["O", 0.2055, 0.1688, 0.7886], ["O", 0.0715, 0.1458, 0.6445], ["O", 0.8327, 0.5412, 0.7316], ["O", 0.6442, 0.3429, 0.9504], ["O", 0.3781, 0.3172, 0.8831], ["O", 0.0562, 0.5757, 0.5959], ["Hf", 0.4287, 0.0265, 0.7], ["O", 0.5026, 0.8989, 0.7403], ["O", 0.8118, 0.908, 0.6774], ["O", 0.8379, 0.3092, 0.5857], ["O", 0.1057, 0.6916, 0.4526], ["O", 0.7728, 0.9188, 0.9595], ["Hf", 0.6837, 0.9116, 0.7274], ["O", 0.1386, 0.9842, 0.5993], ["O", 0.9469, 0.7449, 0.963], ["O", 0.301, 0.8922, 0.7046], ["O", 0.1367, 0.6082, 0.7027], ["Hf", 0.8572, 0.1859, 0.5457], ["P", 0.1045, 0.0954, 0.7728], ["O", 0.9231, 0.3959, 0.7919], ["O", 0.1239, 0.9636, 0.7831], ["O", 0.9751, 0.7369, 0.8162], ["O", 0.9752, 0.5657, 0.4941], ["O", 0.7182, 0.5711, 0.6423], ["O", 0.2685, 0.0653, 0.9556], ["O", 0.0226, 0.1478, 0.5661], ["P", 0.194, 0.5896, 0.7453], ["O", 0.9434, 0.7331, 0.6294], ["O", 0.1441, 0.3477, 0.6277], ["O", 0.4391, 0.2693, 0.9542], ["O", 0.176, 0.8336, 0.9454], ["O", 0.6764, 0.2264, 0.7934], ["P", 0.341, 0.9529, 0.494], ["P", 0.5711, 0.1373, 0.7843], ["O", 0.6845, 0.3579, 0.6591], ["O", 0.2238, 0.5078, 0.4774], ["O", 0.7213, 0.7756, 0.7778], ["Hf", 0.07, 0.7279, 0.9136], ["O", 0.7007, 0.8268, 0.6098], ["O", 0.1576, 0.7558, 0.6192], ["O", 0.6029, 0.0009, 0.6793], ["O", 0.228, 0.1799, 0.5899], ["O", 0.8901, 0.406, 0.981], ["O", 0.8941, 0.255, 0.7073], ["Hf", 0.3167, 0.2237, 0.8339], ["O", 0.4816, 0.5559, 0.8575], ["O", 0.9039, 0.779, 0.8902], ["O", 0.6349, 0.4644, 0.7883], ["O", 0.5922, 0.7498, 0.9558], ["O", 0.4778, 0.1452, 0.8175], ["O", 0.5545, 0.036, 0.597], ["O", 0.3059, 0.1412, 0.7115], ["Hf", 0.3931, 0.7615, 0.7348], ["O", 0.7677, 0.5707, 0.9517], ["O", 0.3021, 0.4336, 0.5444], ["Hf", 0.1041, 0.5015, 0.6502], ["O", 0.3087, 0.5147, 0.7389], ["O", 0.6256, 0.1105, 0.9786], ["Hf", 0.9714, 0.7478, 0.4971], ["O", 0.023, 0.0404, 0.8756], ["Hf", 0.797, 0.3998, 0.9222], ["O", 0.3535, 0.9635, 0.5404], ["O", 0.0844, 0.1463, 0.4541], ["Hf", 0.2642, 0.2369, 0.9266], ["O", 0.1226, 0.6135, 0.9748], ["Hf", 0.278, 0.9282, 0.9081], ["Hf", 0.3972, 0.0796, 0.5866], ["O", 0.475, 0.5515, 0.9369], ["Hf", 0.7792, 0.7602, 0.9367], ["O", 0.9921, 0.1265, 0.7974], ["Hf", 0.6868, 0.6144, 0.7498], ["O", 0.0819, 0.5902, 0.8761], ["O", 0.2813, 0.5252, 0.6321], ["O", 0.4367, 0.4508, 0.4831], ["O", 0.3446, 0.0133, 0.6413], ["O", 0.5163, 0.4791, 0.632], ["Hf", 0.8439, 0.3024, 0.6459], ["O", 0.1597, 0.2667, 0.8704], ["O", 0.808, 0.5807, 0.8226], ["O", 0.8267, 0.1223, 0.6465], ["O", 0.0175, 0.7645, 0.557], ["O", 0.6763, 0.741, 0.7035], ["O", 0.8402, 0.2181, 0.8465], ["P", 0.1106, 0.1147, 0.599], ["Hf", 0.7682, 0.3835, 0.8247], ["Hf", 0.7036, 0.9987, 0.6212], ["O", 0.247, 0.4023, 0.9524], ["O", 0.3707, 0.3631, 0.8018], ["O", 0.2388, 0.7066, 0.7634], ["Hf", 0.8138, 0.0921, 0.8023], ["O", 0.3021, 0.0889, 0.8799], ["O", 0.2803, 0.2909, 0.4875], ["O", 0.8057, 0.2392, 0.4902], ["O", 0.2791, 0.06, 0.477], ["O", 0.1546, 0.8399, 0.8694], ["Hf", 0.1951, 0.2424, 0.6836], ["O", 0.8993, 0.4296, 0.8719], ["O", 0.6147, 0.6175, 0.4595], ["Hf", 0.9503, 0.4069, 0.7297]]}, "structure_after_r2scan": {"lattice_angstrom": [[11.361, 0.0, 0.0], [0.0, 11.361, 0.0], [0.0, 0.0, 32.526]], "sites_fractional": [["Ge", 0.0232, 0.0086, 0.4345], ["Ge", 0.2315, 0.2034, 0.4403], ["Ge", 0.0697, 0.5231, 0.4508], ["Ge", 0.2398, 0.7612, 0.4322], ["Ge", 0.5286, 0.0128, 0.4304], ["Ge", 0.7368, 0.214, 0.4409], ["Ge", 0.5135, 0.5134, 0.4371], ["Ge", 0.735, 0.7014, 0.4352], ["Ge", 0.1354, 0.3684, 0.3987], ["Ge", 0.3795, 0.124, 0.3919], ["Ge", 0.1298, 0.8865, 0.3864], ["Ge", 0.3735, 0.6256, 0.3949], ["Ge", 0.6333, 0.3703, 0.3978], ["Ge", 0.8724, 0.1141, 0.3943], ["Ge", 0.6372, 0.8617, 0.3941], ["Ge", 0.891, 0.5983, 0.3954], ["Ge", 0.9978, 0.252, 0.3524], ["Ge", 0.2576, 0.0063, 0.3461], ["Ge", 0.9939, 0.7467, 0.3502], ["Ge", 0.2475, 0.4982, 0.3509], ["Ge", 0.5034, 0.2551, 0.3505], ["Ge", 0.7495, 0.9949, 0.3488], ["Ge", 0.4997, 0.7507, 0.3501], ["Ge", 0.7518, 0.4988, 0.35], ["Ge", 0.125, 0.125, 0.3056], ["Ge", 0.375, 0.375, 0.3056], ["Ge", 0.125, 0.625, 0.3056], ["Ge", 0.375, 0.875, 0.3056], ["Ge", 0.625, 0.125, 0.3056], ["Ge", 0.875, 0.375, 0.3056], ["Ge", 0.625, 0.625, 0.3056], ["Ge", 0.875, 0.875, 0.3056], ["Ge", 0.0, 0.0, 0.262], ["Ge", 0.25, 0.25, 0.262], ["Ge", 0.0, 0.5, 0.262], ["Ge", 0.25, 0.75, 0.262], ["Ge", 0.5, 0.0, 0.262], ["Ge", 0.75, 0.25, 0.262], ["Ge", 0.5, 0.5, 0.262], ["Ge", 0.75, 0.75, 0.262], ["Ge", 0.125, 0.375, 0.2183], ["Ge", 0.375, 0.125, 0.2183], ["Ge", 0.125, 0.875, 0.2183], ["Ge", 0.375, 0.625, 0.2183], ["Ge", 0.625, 0.375, 0.2183], ["Ge", 0.875, 0.125, 0.2183], ["Ge", 0.625, 0.875, 0.2183], ["Ge", 0.875, 0.625, 0.2183], ["Ge", 0.0, 0.25, 0.1746], ["Ge", 0.25, 0.0, 0.1746], ["Ge", 0.0, 0.75, 0.1746], ["Ge", 0.25, 0.5, 0.1746], ["Ge", 0.5, 0.25, 0.1746], ["Ge", 0.75, 0.0, 0.1746], ["Ge", 0.5, 0.75, 0.1746], ["Ge", 0.75, 0.5, 0.1746], ["Ge", 0.125, 0.125, 0.131], ["Ge", 0.375, 0.375, 0.131], ["Ge", 0.125, 0.625, 0.131], ["Ge", 0.375, 0.875, 0.131], ["Ge", 0.625, 0.125, 0.131], ["Ge", 0.875, 0.375, 0.131], ["Ge", 0.625, 0.625, 0.131], ["Ge", 0.875, 0.875, 0.131], ["Ge", 0.001, 0.9999, 0.084], ["Ge", 0.2482, 0.2509, 0.0851], ["Ge", 0.0059, 0.4894, 0.0889], ["Ge", 0.2542, 0.7456, 0.0852], ["Ge", 0.4966, 0.0045, 0.0898], ["Ge", 0.7528, 0.2503, 0.0852], ["Ge", 0.4958, 0.5028, 0.0843], ["Ge", 0.749, 0.7527, 0.0889], ["Ge", 0.1067, 0.3588, 0.0391], ["Ge", 0.3947, 0.1409, 0.0442], ["Ge", 0.1371, 0.8787, 0.041], ["Ge", 0.3678, 0.618, 0.0345], ["Ge", 0.6276, 0.3798, 0.0418], ["Ge", 0.8713, 0.1221, 0.0371], ["Ge", 0.6204, 0.8794, 0.048], ["Ge", 0.8865, 0.6284, 0.0514], ["Ge", 0.9624, 0.2569, 0.9839], ["Ge", 0.2905, 0.9941, 0.0041], ["Ge", 0.0299, 0.7185, 0.0067], ["Ge", 0.2138, 0.493, 0.9933], ["Ge", 0.5391, 0.2387, 0.9917], ["Ge", 0.7188, 0.0096, 1.0], ["Ge", 0.4885, 0.7786, 0.0012], ["Ge", 0.7769, 0.5066, 0.0052], ["O", 0.3903, 0.8891, 0.9799], ["O", 0.0556, 0.114, 0.7261], ["Hf", 0.3058, 0.3572, 0.6039], ["Hf", 0.9671, 0.5433, 0.829], ["O", 0.6189, 0.0108, 0.7866], ["Hf", 0.002, 0.9, 0.8389], ["Hf", 0.7549, 0.7286, 0.6491], ["O", 0.3206, 0.3322, 0.6691], ["O", 0.6654, 0.735, 0.8829], ["O", 0.9115, 0.4371, 0.6614], ["O", 0.285, 0.8236, 0.4823], ["Hf", 0.7762, 0.7452, 0.8322], ["O", 0.8215, 0.9261, 0.8259], ["Hf", 0.9063, 0.0412, 0.691], ["O", 0.4696, 0.9417, 0.4762], ["P", 0.5952, 0.4715, 0.6513], ["Hf", 0.4997, 0.6834, 0.903], ["P", 0.3134, 0.4134, 0.4973], ["O", 0.858, 0.2352, 0.9337], ["O", 0.0684, 0.2249, 0.9432], ["O", 0.6451, 0.3955, 0.8783], ["O", 0.0052, 0.9093, 0.4759], ["O", 0.4965, 0.1357, 0.7392], ["O", 0.0889, 0.3711, 0.7086], ["O", 0.0318, 0.9259, 0.6771], ["O", 0.7797, 0.0383, 0.5682], ["O", 0.3865, 0.8081, 0.8945], ["O", 0.8082, 0.7536, 0.4798], ["P", 0.0225, 0.6998, 0.5966], ["O", 0.3785, 0.6813, 0.6848], ["Hf", 0.1786, 0.8887, 0.6523], ["Hf", 0.45, 0.4945, 0.8045], ["Hf", 0.3644, 0.507, 0.6815], ["O", 0.0678, 0.5285, 0.7739], ["O", 0.616, 0.1213, 0.4544], ["O", 0.4669, 0.631, 0.7657], ["O", 0.8057, 0.0146, 0.7418], ["O", 0.4239, 0.2385, 0.5919], ["Hf", 0.9716, 0.2144, 0.8833], ["Hf", 0.4883, 0.3944, 0.9141], ["O", 0.5539, 0.4999, 0.6967], ["O", 0.1807, 0.1555, 0.7881], ["O", 0.0412, 0.1467, 0.6422], ["O", 0.8008, 0.5334, 0.7285], ["O", 0.6258, 0.3383, 0.9523], ["O", 0.3632, 0.3083, 0.8825], ["O", 0.0379, 0.5666, 0.5924], ["Hf", 0.4077, 0.0128, 0.6979], ["O", 0.4797, 0.8854, 0.7389], ["O", 0.7923, 0.8937, 0.6758], ["O", 0.8262, 0.2926, 0.5855], ["O", 0.1102, 0.685, 0.4505], ["O", 0.7624, 0.9182, 0.9586], ["Hf", 0.6606, 0.901, 0.7254], ["O", 0.1219, 0.9809, 0.6004], ["O", 0.9341, 0.7407, 0.963], ["O", 0.2737, 0.8871, 0.7056], ["O", 0.0875, 0.6055, 0.702], ["Hf", 0.852, 0.1731, 0.5449], ["P", 0.0704, 0.0948, 0.7727], ["O", 0.8904, 0.3926, 0.7909], ["O", 0.0726, 0.9631, 0.7852], ["O", 0.9492, 0.7226, 0.8162], ["O", 0.979, 0.5617, 0.4922], ["O", 0.6803, 0.5646, 0.6363], ["O", 0.2512, 0.0612, 0.9561], ["O", 0.0218, 0.146, 0.5626], ["P", 0.1525, 0.5884, 0.7433], ["O", 0.9187, 0.7173, 0.6262], ["O", 0.1308, 0.3461, 0.6264], ["O", 0.4225, 0.2603, 0.9546], ["O", 0.163, 0.8288, 0.9465], ["O", 0.649, 0.218, 0.791], ["P", 0.3393, 0.9483, 0.4904], ["P", 0.545, 0.1279, 0.7823], ["O", 0.6523, 0.3498, 0.6518], ["O", 0.2248, 0.4962, 0.4774], ["O", 0.6936, 0.7529, 0.7778], ["Hf", 0.057, 0.7225, 0.9148], ["O", 0.6807, 0.8152, 0.6079], ["O", 0.1334, 0.746, 0.6189], ["O", 0.5833, 0.9889, 0.6779], ["O", 0.2185, 0.1728, 0.5962], ["O", 0.8797, 0.4016, 0.981], ["O", 0.864, 0.2512, 0.7071], ["Hf", 0.2922, 0.2183, 0.8336], ["O", 0.4655, 0.5543, 0.86], ["O", 0.8944, 0.7855, 0.8895], ["O", 0.6152, 0.4596, 0.789], ["O", 0.5823, 0.7478, 0.9572], ["O", 0.4509, 0.1353, 0.8152], ["O", 0.5469, 0.032, 0.5922], ["O", 0.28, 0.1259, 0.7021], ["Hf", 0.3603, 0.7558, 0.7362], ["O", 0.7569, 0.5659, 0.952], ["O", 0.3062, 0.4196, 0.5442], ["Hf", 0.0775, 0.4966, 0.6483], ["O", 0.2648, 0.5133, 0.7355], ["O", 0.6149, 0.107, 0.9778], ["Hf", 0.9726, 0.7429, 0.4942], ["O", 0.9929, 0.0456, 0.8717], ["Hf", 0.7769, 0.3909, 0.9244], ["O", 0.3377, 0.9731, 0.5365], ["O", 0.0858, 0.1488, 0.4497], ["Hf", 0.2476, 0.2322, 0.9267], ["O", 0.1114, 0.6101, 0.9748], ["Hf", 0.2631, 0.9234, 0.9089], ["Hf", 0.3858, 0.0708, 0.5866], ["O", 0.4627, 0.5471, 0.9394], ["Hf", 0.7677, 0.7599, 0.9368], ["O", 0.9588, 0.1465, 0.7926], ["Hf", 0.6536, 0.6028, 0.7456], ["O", 0.0608, 0.5845, 0.8773], ["O", 0.2557, 0.5268, 0.6355], ["O", 0.4398, 0.4485, 0.483], ["O", 0.3397, 0.9837, 0.6381], ["O", 0.4774, 0.4692, 0.628], ["Hf", 0.8161, 0.2932, 0.6455], ["O", 0.1397, 0.2628, 0.8695], ["O", 0.7892, 0.5665, 0.832], ["O", 0.8001, 0.1127, 0.6477], ["O", 0.0021, 0.7596, 0.5555], ["O", 0.6505, 0.7316, 0.701], ["O", 0.8069, 0.2059, 0.8467], ["P", 0.0965, 0.112, 0.5993], ["Hf", 0.744, 0.3712, 0.8261], ["Hf", 0.6895, 0.9872, 0.6189], ["O", 0.2399, 0.4023, 0.9508], ["O", 0.3473, 0.36, 0.8017], ["O", 0.1981, 0.7049, 0.7612], ["Hf", 0.7889, 0.0833, 0.8015], ["O", 0.2814, 0.0839, 0.8797], ["O", 0.2907, 0.2815, 0.4856], ["O", 0.8046, 0.2282, 0.4895], ["O", 0.2728, 0.0398, 0.4664], ["O", 0.137, 0.8376, 0.8707], ["Hf", 0.1692, 0.2397, 0.6812], ["O", 0.8889, 0.3998, 0.8732], ["O", 0.6147, 0.6178, 0.457], ["Hf", 0.9224, 0.4018, 0.7292]]}, "definitions": "The barrier for holes is the channel's valence edge less the insulator's, and that for electrons is the insulator's conduction edge less the channel's. By our own rule, the glass's valence edge passes over one filled level for every 20 anions, which in oxides usually puts it 0.2 to 0.7 eV under the highest, and with nitrogen can put it further. Its conduction edge passes over up to as many empty levels that are spread over fewer than ten atoms.", "run_times": ["r²SCAN and HSE06 on the channel's crystal in our DFT code (8 atoms): 44 s on 16 vCPUs (Intel Xeon).", "melt, quench and vibrations of the glass with PET-MAD, 6 runs (93 atoms): 1,009 to 1,897 s each on 4 vCPUs (AMD EPYC, Intel Xeon).", "r²SCAN relaxation of the glass in our DFT code, 6 runs (93 atoms): 113 to 845 s each on 16 vCPUs (AMD EPYC).", "levels of the glass in our DFT code, once with HSE06 and twice with dielectric-dependent PBE0, 6 runs (93 atoms): 370 to 1,429 s each on 16 vCPUs (AMD EPYC, Intel Xeon).", "melt and quench of the insulator on the channel with PET-MAD, 10 runs (228 atoms): 677 to 1,354 s each on 16 vCPUs (AMD EPYC, Intel Xeon).", "r²SCAN relaxation of the stack in our DFT code, 10 runs (228 atoms): 340 to 886 s each on 16 vCPUs (AMD EPYC, Intel Xeon)."]}